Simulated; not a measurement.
{"step": "MoOI* → MoI* + O*", "face": "Mo₃Si(110)", "about": "Part of a network of reactions for the thermal atomic layer deposition of Mo3Si on itself. The slab was cut from the crystal at rev-vdW-DF2's lattice (a = 4.891 Å), and is 6.7 Å thick, with its lowest 44% of atoms held and Si outermost. In rev-vdW-DF2 it had the lowest surface energy of 15 endings of 5 low-index faces that aren't polar, each in its smallest cell, at chemical potentials midway between those of the film's equilibria with its two neighbouring solids. In rev-vdW-DF2's tests of this slab with Cl, CO and an adatom, a finer k-mesh than the energies' moved an energy of adsorption by up to 0.008 eV (0.5%), a wider cell (where the site was the same) by 0.005 eV (0.3%), and more held layers by 0.05 eV (3.1%), where the percentages are of those energies' mean size.", "method": "Plane-wave PAW DFT in our DFT code. rev-vdW-DF2 made the structures and vibrations, from starts that learned potentials proposed, and r²SCAN+rVV10, optB88-vdW and RPBE are single points on those structures. optB88-vdW is close kin to rev-vdW-DF2, so their agreement shows little, and RPBE has no dispersion, so it binds large fragments too weakly. A star marks what is adsorbed. Each fragment is alone in its cell on a clean face, where a film that grows is crowded and rough. Energies are electronic, with no zero-point energy unless they say so. The slab is Mo48Si24, with its lowest 32 atoms held, in a cell of 1.35 nm² by 22.5 Å, with a dipole correction. Its k-mesh is 2×2 shifted for structures and 3×3 shifted for energies, which are extrapolated from a Gaussian smearing of 0.2 eV. Each energy had a search for lower electronic states. rev-vdW-DF2's also tested for a magnet, and the other methods have spin only where it found one. Wavenumbers are with the slab held still, so by the reduced mass the stretch of a bond to one of its atoms is too low, by up to about half where that atom is much the lighter. Reactants and products are each at their lowest found, and apart, from runs that aren't among those timed here. Atoms count as bonded within 1.22 times the sum of their covalent radii plus 0.1 Å, and hollows of different stacking aren't told apart.", "search": "The learned potential PET-MAD began 18 scans and 40 guesses with the bonds half made, and refined the lowest, which it also tried at 24 other places. Another learned potential climbed from 32 copies of the lowest tops. DFT tried 4 of the lowest paths, and a lower one may exist. Moves between sites and conformers are taken to be faster than the step. One calculator jumped between all these structures, which is the likely cause of any warning on its trajectory's energy.", "known_errors": ["Against 15 barriers of small molecules on Ru, Rh, Ir and NiAl, derived from measurements (three are those of functionals that match molecular beams, one of them RPBE), the mean absolute error was 0.41 eV (46% of the mean size) in rev-vdW-DF2, 0.50 (55%) in r²SCAN+rVV10, 0.35 (39%) in optB88-vdW and 0.16 (18%) in RPBE. On average rev-vdW-DF2 put the 7 from the gas 0.56 eV (77%) too low, the 5 splittings on the surface 0.29 eV (31%) too low and the 3 recombinations 0.28 eV (22%) too high. In rev-vdW-DF2, 29 differences between them of over 0.2 eV (0.87 on average) were 58% off, and 86% had the right sign. So rev-vdW-DF2 missed our pass mark (0.2 eV and 25%, with differences under 50% off and 85% right in sign). RPBE met it. Trends between faces are barely tested. No measured case had a halogen, a precursor or a large ligand, or was on Mo or a silicide.", "In all 26 whole reactions that were checked against tabulated enthalpies (of metal halides, carbonyls and RuO₄), all four methods put the way from the gaseous precursor to the film too far uphill, by a mean 1.6 to 1.9 eV a molecule (47% to 57% of the mean size). Their spread doesn't show this error, and how it's shared among the steps is unknown.", "A random 162 steps were searched again on PET-MAD alone, about three times as hard and from another seed. In rev-vdW-DF2 its top was over 0.1 eV lower (about 14% of a typical barrier) in 24, and that much higher in 11. Only 10 of the lower ones were converged saddles that lead to the products, and those were at most 0.5 eV lower.", "As a test of the program alone, VASP made r²SCAN+rVV10 single points on the same structures for 1099 steps of smaller fragments without spin. Its barriers differed from our DFT code's by a mean 0.004 eV (0.6% of their mean size), and by at most 0.03."], "outcome": "The top is a saddle that was converged on DFT's forces, with a negative curvature along its mode. DFT relaxations from its two sides gave the structures before and after it. Those could stop at 0.05 eV/Å, so either may be a shelf and no true minimum.", "top_above_the_reactants_eV": {"rev-vdW-DF2": 1.02, "r²SCAN+rVV10": 1.09, "optB88-vdW": 0.96, "RPBE": 0.86, "range": "0.23 eV, 23% of their mean size (0.13 eV without RPBE)"}, "reaction_energy_eV": {"rev-vdW-DF2": 0.47, "r²SCAN+rVV10": 0.53, "optB88-vdW": 0.42, "RPBE": 0.25, "range": "0.28 eV, 67% of their mean size (0.11 eV without RPBE)", "signs": "agree"}, "rates": {"about": "By transition-state theory, at kT/h over the highest in free energy of the top and the two sides, with no tunnelling, diffusion or count of equivalent paths. Where two fragments meet, a constant is per site, and is to be multiplied by both coverages. The adsorbate's atoms vibrate harmonically on a rigid slab, with imaginary modes and those under 50 cm⁻¹ raised to that, which understates the entropy of what is loosely bound.", "°C": [200, 300, 400], "forward": {"rev-vdW-DF2_zero_point_change_to_the_top_eV": -0.02, "rev-vdW-DF2_prefactor_over_the_top_at_300_°C_per_s": "9.8e+12", "log10_rate_constant_per_s": {"rev-vdW-DF2": [2.3, 4.2, 5.5], "r²SCAN+rVV10": [1.5, 3.5, 5.0], "optB88-vdW": [2.9, 4.7, 6.0], "RPBE": [4.0, 5.6, 6.7], "range": [2.5, 2.1, 1.7], "range_without_RPBE": [1.4, 1.2, 1.0]}}, "backward": {"rev-vdW-DF2_zero_point_change_to_the_top_eV": -0.02, "rev-vdW-DF2_prefactor_over_the_top_at_300_°C_per_s": "7.9e+12", "log10_rate_constant_per_s": {"rev-vdW-DF2": [7.2, 8.2, 8.9], "r²SCAN+rVV10": [7.1, 8.1, 8.8], "optB88-vdW": [7.4, 8.4, 9.1], "RPBE": [6.6, 7.8, 8.5], "range": [0.8, 0.6, 0.6], "range_without_RPBE": [0.3, 0.3, 0.3]}}}, "in_rev-vdW-DF2": {"apart": {"MoOI*": "Mo to 3 Mo and 2 Si; I to 1 Mo; O to 1 Mo and 1 Si", "MoI*": "Mo to 3 Mo and 3 Si", "O*": "O to 2 Mo and 1 Si"}, "along_the_path": {"before": {"eV_against_the_top_on_the_structures_mesh": -0.12, "parting_Mo1–O3_Å": 2.15, "bonded": "Mo to 3 Mo and 3 Si; O to 2 Mo and 1 Si"}, "top": {"eV_against_the_top_on_the_structures_mesh": 0.0, "parting_Mo1–O3_Å": 2.43, "bonded": "Mo to 3 Mo and 3 Si; O to 1 Mo and 1 Si"}, "after": {"eV_against_the_top_on_the_structures_mesh": -0.53, "parting_Mo1–O3_Å": 3.69, "bonded": "Mo to 3 Mo and 3 Si; O to 2 Mo and 1 Si"}}, "at_the_top": {"bonds_to_the_slab_Å": {"Mo1–Mo(s)": [2.41, 2.82, 2.87], "Mo1–Si(s)": [2.62, 2.67, 2.84], "O3–Si(s)": [1.7], "O3–Mo(s)": [2.11]}, "own_bonds_Å": {"Mo1–I2": 2.65, "Mo1–O3": 2.43}, "bader_charge_e": -1.19, "bader_charges_e": {"Mo1": 0.55, "I2": -0.38, "O3": -1.35}, "work_function_eV": {"clean": 4.7, "with_it": 5.12}, "d_band_centre_of_the_bonded_atoms_when_clean_eV": -0.34, "largest_move_of_a_slab_atom_Å": 0.19, "wavenumbers_cm-1": "38i 11 32 79 121 151 236 266 583", "structure_Å": "Mo1 0.00 0.00 0.89; I2 0.92 -0.57 3.32; O3 0.22 2.42 0.97; Mo(s) -0.62 1.18 -1.65; Mo(s) 1.43 -0.21 -1.53; Mo(s) -1.02 -1.59 -0.61; Si(s) 1.60 1.92 0.11; Si(s) 1.36 -2.36 0.09; Si(s) -2.52 0.43 0.10; Mo(s) -0.19 3.89 -0.48"}}, "run_times": ["a search for a fragment's poses with the learned potential PET-MAD (75 atoms): 508 s on 16 vCPUs (Intel Xeon).", "a search for a step's saddles with the learned potential PET-MAD (75 atoms): 1,382 s on 16 vCPUs (AMD EPYC).", "rev-vdW-DF2 search for a saddle and its ends in our DFT code, with the learned potential PET-MAD choosing the steps, 2 runs (75 atoms): 205 to 2,139 s each on 16 vCPUs (AMD EPYC).", "rev-vdW-DF2 relaxation of a slab in our DFT code (72 atoms): 31 s on 16 vCPUs (AMD EPYC).", "rev-vdW-DF2 single point on a slab in our DFT code, with a search for lower electronic states, 3 runs (72 to 75 atoms): 19 to 265 s each on 16 vCPUs (AMD EPYC).", "r²SCAN+rVV10 single point on a slab in our DFT code, with a search for lower electronic states, 2 runs (72 to 75 atoms): 95 to 161 s each on 16 vCPUs (AMD EPYC).", "optB88-vdW single point on a slab in our DFT code, with a search for lower electronic states, 2 runs (72 to 75 atoms): 30 to 81 s each on 16 vCPUs (AMD EPYC, Intel Xeon).", "RPBE single point on a slab in our DFT code, with a search for lower electronic states, 2 runs (72 to 75 atoms): 33 to 39 s each on 16 vCPUs (AMD EPYC).", "searches for saddles and their ends with a learned potential, and not DFT (75 atoms): 9 s on one shared H100.", "rev-vdW-DF2 force constants of an adsorbate by finite differences in our DFT code (75 atoms): 231 s on 16 vCPUs (AMD EPYC)."]}